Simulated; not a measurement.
{"formula": "C8H16Cl2N4O2", "space_group": "P2_1", "property": "orbital make-up of the electronic states", "method": {"name": "r²SCAN+rVV10, with Löwdin's projections of the states", "program": "our DFT code", "known_error": "In our tests on 61 crystals, our DFT code and VASP agreed within 0.05 eV on a centre and 1 point on a share nine times in ten, but another choice of orbitals often changes a share by 10 to 60% of itself, and typically moves a centre by 0.1 eV, or by 0.3 for an early metal's d and 0.7 for a metal's p."}, "notes": ["Our DFT code projects the states on free atoms' orbitals, made orthogonal by Löwdin's method, and our own script averages over energy, so counts and shares are approximate.", "A shell's centre is the mean energy of the middle 80% of its filled states, over all its element's atoms, and its marks are the means around their 10% and 90% points. Its count includes its share of the bonds, so a formally empty shell has one too.", "Energies are from the valence-band top, and states are counted down to −12 eV. A shell may have gaps between its marks, so its centre is a mean and needn't be a level. Weight in a distant band can pull a mark far out, and the centre too.", "The shares of the highest filled and the lowest empty state are means over any states that are degenerate with them. Those within 0.3 eV can differ, since a flatter band nearby can outweigh that state.", "The rest of the states lies in shells that aren't named, such as most elements' outer s, or in no orbital, as between the atoms.", "The remaining notes are on the crystal's structure and ground state.", "In a crystal of molecules, the gap in r²SCAN+rVV10 was typically 35 to 45% narrower than by G₀W₀ in our tests."], "caution": "Some of these results are doubtful; see the notes after them.", "structure": {"cell": {"a": 6.748, "b": 6.519, "c": 13.076, "beta": 92.42}, "sites": [["C", "2a", 0.0634, 0.0112, 0.3071], ["C", "2a", 0.2283, 0.1102, 0.2497], ["C", "2a", 0.3078, 0.0342, 0.6718], ["C", "2a", 0.3388, 0.0582, 0.9889], ["C", "2a", 0.385, 0.0153, 0.4052], ["C", "2a", 0.3997, 0.0688, 0.0906], ["C", "2a", 0.4135, 1, 0.2914], ["C", "2a", 0.4032, 0.5527, 0.8524], ["H", "2a", 0.0121, 0.8686, 0.2711], ["H", "2a", 0.0614, 0.6115, 0.6794], ["H", "2a", 0.0313, 0.0705, 0.9273], ["H", "2a", 0.0503, 0.0248, 0.7358], ["H", "2a", 0.0964, 0.0275, 0.468], ["H", "2a", 0.1588, 0.8008, 0.4212], ["H", "2a", 0.24, 0.2746, 0.2662], ["H", "2a", 0.2811, 0.1737, 0.626], ["H", "2a", 0.2801, 0.8997, 0.623], ["H", "2a", 0.2979, 0.6623, 0.8817], ["H", "2a", 0.3438, 0.3978, 0.8635], ["H", "2a", 0.4044, 0.8386, 0.2672], ["H", "2a", 0.4055, 0.1719, 0.4327], ["H", "2a", 0.4221, 0.0431, 0.9206], ["H", "2a", 0.4624, 0.0303, 0.6995], ["H", "2a", 0.4732, 0.9088, 0.452], ["O", "2a", 0.1888, 0.0306, 0.7589], ["O", "2a", 0.4157, 0.5929, 0.7453], ["N", "2a", 0.0694, 0.0899, 0.0796], ["N", "2a", 0.1392, 0.0716, 0.9881], ["N", "2a", 0.1691, 0.9599, 0.4087], ["N", "2a", 0.2287, 0.0858, 0.1404], ["Cl", "2a", 0.1636, 0.4976, 0.4378], ["Cl", "2a", 0.2356, 0.5832, 0.1411]], "relaxed_in": "r²SCAN+rVV10", "starting_structure": "a measured one from the Crystallography Open Database"}, "values": {"filled_shells": {"C 2p": {"electrons_per_atom": 2.7, "centre_eV": -5.25, "lower_mark_eV": -8.8, "upper_mark_eV": -1.8}, "H 1s": {"electrons_per_atom": 0.6, "centre_eV": -5.63, "lower_mark_eV": -10.3, "upper_mark_eV": -1.8}, "O 2p": {"electrons_per_atom": 4.6, "centre_eV": -3.42, "lower_mark_eV": -8.1, "upper_mark_eV": -0.4}, "N 2p": {"electrons_per_atom": 3.0, "centre_eV": -5.92, "lower_mark_eV": -10.0, "upper_mark_eV": -1.9}, "Cl 3p": {"electrons_per_atom": 5.7, "centre_eV": -0.51, "lower_mark_eV": -1.2, "upper_mark_eV": -0.1}}, "shares_within_0.3_eV_of_the_valence_band_top_percent": {"Cl 3p": 84, "O 2p": 7, "C 2p": 4, "H 1s": 2, "N 2p": 2, "the rest": 1}, "shares_within_0.3_eV_of_the_conduction_band_bottom_percent": {"N 2p": 78, "C 2p": 14, "H 1s": 3, "the rest": 5}, "shares_of_the_highest_filled_state_percent": {"Cl 3p": 81, "O 2p": 8, "C 2p": 5, "N 2p": 3, "H 1s": 2, "the rest": 1}, "shares_of_the_lowest_empty_state_percent": {"N 2p": 78, "C 2p": 14, "H 1s": 3, "Cl 3p": 1, "the rest": 5}}, "ground_state": {"method": "r²SCAN+rVV10", "program": "our DFT code", "energy_above_hull_meV_per_atom": 264, "magnetic_order": "none"}, "notes_on_the_results": {"notes": ["What a shell has below the lowest energy that is counted, as in the 2s bands of N, O and F, is left out, so its count can be short. That limit may run through a band here, so the marks and centres of H 1s and N 2p may depend on it."]}, "run_times": {"this_property": ["Our DFT code, r²SCAN+rVV10 single point with density of states (64 atoms, 48 k-points, 405-point k-mesh for the density of states): 4.7 min on 16 vCPUs (Intel Xeon)."]}}